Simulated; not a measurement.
{"title": "Selective deposition: Ru(tmm)(CO)₃ [tricarbonyl(trimethylenemethane)ruthenium] on a layer of the inhibitor IiPr [1,3-diisopropylimidazol-2-ylidene] on bare Ru(0001)", "layer": {"each_molecule_binds_by": "IiPr → C₉H₁₅N₂* + ½ H₂", "molecules_in_the_full_cell": 3, "molecules_per_nm2": 1.9, "note": "The layer is taken as given here, whether or not it would form and last at a process's temperature."}, "notation": "A star marks what is bound to the surface, and an inhibitor's group is written as its formula in square brackets.", "series": [{"series": "Selective deposition: Ru(tmm)(CO)₃ [tricarbonyl(trimethylenemethane)ruthenium] on a layer of IiPr [1,3-diisopropylimidazol-2-ylidene] on each surface", "what_changes": "the surface"}, {"series": "Selective deposition: each precursor on a layer of IiPr [1,3-diisopropylimidazol-2-ylidene] on bare Ru(0001)", "what_changes": "the precursor"}, {"series": "Selective deposition: Ru(tmm)(CO)₃ [tricarbonyl(trimethylenemethane)ruthenium] on a layer of each inhibitor on bare Ru(0001)", "what_changes": "the inhibitor"}], "method": {"slab": "The slab was cut from the bulk crystal, with 4 atomic layers. The lowest 2 are held at the bulk's places. Its pattern was then repeated in a wider cell. Learned potentials proposed the layer's packing. For this record DFT relaxed all but the 50 held atoms of the slab's 178 (Ru₁₀₀C₂₇H₄₅N₆), in a periodic cell of 13.49 by 13.49 Å at 120° (1.57 nm²) that is 30 Å high. Those atoms and that height are the full layer's.", "dft": "Plane-wave PAW DFT, with a cutoff of 540 eV (around which the plane waves fade out), a 2×2 mesh of k-points shifted from Γ by 0.5 and 0.5 of a step, Gaussian smearing of 0.2 eV and a dipole correction. Each gas is one molecule in a box, at the same cutoff. Structures were converged on r²SCAN+rVV10's own forces, to 0.05 eV/Å, or at worst 0.1, unless a doubt says otherwise, by our optimiser, in which a learned potential only chooses the next point. Each energy is then a single point with a search for lower electronic states, magnetic ones included. The values in optB88-vdW and rev-vdW-DF2 are such single points on r²SCAN+rVV10's structures, and not those methods' own minima or saddles.", "search": "The structures were proposed by the potential PET-MAD (PET-MAD-S 1.6, learned from r²SCAN without spin), with D3(BJ) added. For binding, the whole precursor was dropped on the layer from up to 32 starts, and the lowest were briefly annealed with the layer. A reaction's own start counts as bound too, unless the potential's way in to it has a hump that would hinder it. A lower start behind such a hump is noted, or listed as a reaction if it binds by over 1.8 eV. Each search's energies count from the lowest, in DFT, of a few forms of the layer alone, among them any lower one that it had itself made. These reactions were searched, unless a note says otherwise: up to three sorts with the face itself, at the roomiest places that the layer leaves, and the likeliest of a few sorts of attack on the inhibitor. For each, the precursor was lowered into the layer from up to 32 starts, held with its bonds half made, and annealed. The lowest structures were climbed to saddles, or scanned along those bonds. Where the top was low, the precursor was also drawn back out by stages, to look for a higher point on its way in. DFT then converged the best path's top and its products, but didn't follow the path between them. A saddle has a negative curvature in DFT along the reacting bonds, and may have soft unstable motions besides. Where none was reached, the top is a structure that springs held, without the springs' energy, which can lie above or below the true saddle. Where the way in has a top too, the values are for the one whose free energy at 500 K is estimated to be higher, and each rate takes whichever is higher by its own method and temperature. Where DFT's top came out low enough for the way in to matter, that way was searched again, and its hump is given if DFT has it over 0.1 eV above the top. A second learned potential also annealed some of the best structures, and its structure is used where DFT found that clearly lower. A lower pose or path, or another reaction altogether, may exist.", "states": "All of these are r²SCAN+rVV10's, unless a key names another method. An atom's number is its place in the cell, and a bonded neighbour is any atom within about 1.3 times the sum of the covalent radii, which at a saddle can be a mere contact. Energies count from the surface before the step, with any arriving gas far away. The dipole is the whole cell's, and is positive where its positive end is on top. The room above a site is the mean distance to the inhibitors' nearest heavy atom from points 1.5, 3 and 4.5 Å above it, each counted up to 6 Å. Positions are those of the precursor and the atoms that hold it, with the vacuum along +z.", "rates": "Rates are by transition-state theory, from each named method's energies on r²SCAN+rVV10's structures, with a value for each temperature. The spread is the range of the methods' logarithms. rev-vdW-DF2 and optB88-vdW are close kin, so their agreement shows little. Gases are ideal, with their translation, rigid rotation, symmetry number and spin. Estimated vibrations come from a rule of ours, which turns a gas's rigid motions into soft vibrations and is fitted to calculated ones, so their prefactors are only typical ones. On 919 calculated states, most of them outside that fit, it misses the free energy's thermal part by 12% on average (about 13-fold in a rate at 280 °C), and by far more with bulky ligands, so it's shifted to match a like calculated state where there is one. For a bulky precursor that is bonded or reacting on an insulator's layer, that shift instead comes from fits of ours to how tightly its structure is held, made on about 4,000 calculated states. With each face left out in turn, they miss those states' thermal part by 5% on average (about threefold in a rate at 250 °C). They're less sure in the most crowded states, and at a top that is no saddle. On a conductor's layer the same fits are used, and are less sure, since they were made on insulators. They're corrected there by half of their mean miss on the clean face, for that precursor or else for others. Every site is taken to cover 0.2 nm², to match the calculated one, to ignore its neighbours and to trap each molecule that strikes it while it's empty. Desorption follows from that by detailed balance. “At once” marks a constant over kT/h, about 10¹³ s⁻¹, where this theory fails and no spread is given. A reaction's rate is how fast an unreacted site is converted for good, if that were its only reaction. A product can fall back until its by-product leaves, or until a further step uses it up, which is assumed to take a second. Only the time that a site spends unreacted is counted, so a rate can exceed that step's. A reaction with no barrier, whose product lies below the bound molecule, is taken straight from the gas, with no wait as that molecule, so its rate is an upper limit. An H atom that splits off an arriving molecule on a metal is assumed not to return. The rate includes the wait for a molecule, so it can't exceed the collisions, and methods that all reach that limit may still differ on the barrier. Tunnelling, other conformers and a weakly bound molecule's free gliding are left out, so the spread isn't the whole error. These are single steps on an ideal face, and not rates of growth."}, "known_errors": ["This method's transition states missed our check against measurements: r²SCAN+rVV10 put 18 of 19, mostly of small molecules on silicon and metals, lower against the gas than experiments do, and was off by 0.38 eV on average (76% of their mean size, or 3.7 decades in a rate at 250 °C), and rev-vdW-DF2 by 0.30 eV (59%). A second check judged r²SCAN+rVV10's mean errors by pass marks that we fixed beforehand. Its measurements are mostly of small molecules, and its desorptions mostly of weakly bound ones, near 200 K. The 55 free-energy barriers to desorption from metals were 22% off, mostly too high, which passes, but is no better than guessing one value for all (rev-vdW-DF2 was 30% off, mostly too low, and misses). Without Au and Ag r²SCAN+rVV10's error is 32%, which would miss. The 31 on bare oxides and graphite were 18% off, which passes (rev-vdW-DF2 was 29% off, and misses). The 20 prefactors of desorption were 1.5 decades off, mostly too high, which only just passes, but is no better than guessing one value for all. The 16 free-energy barriers to a first reaction on metals were 26% off, mostly too low, which misses (rev-vdW-DF2 was 26% off, mostly too low, and misses). The 14 free-energy barriers to a layer's decomposition on metals were 51% off, mostly too high, which misses, and is no better than guessing one value for all (rev-vdW-DF2 was 50% off, and misses). The worst was four times too high, in a perfect layer that left its fragments no free site, and 3 more layers gave no value. The 10 chances that a precursor reacts at a collision were 4.2 decades off, too high in 8, which misses, and is no better than guessing one value for all (rev-vdW-DF2 was 4.0 decades off, too high in 8, and misses). About half of those references are our estimates from the dose that saturates a face, whereas the calculation is for its best site. The 12 chances that H₂ or CH₄ reacts at a collision with a metal were 1.6 decades off, too high in 12, which passes (rev-vdW-DF2 was 1.0 decades off, too high in 10, and passes). The 43 full layers' densities were 27% off, which misses. On metals the outcome was right for 42 of 43 molecules that react on heating, and 18 of 27 that leave whole, which misses. Another 5 of its slowest cases hadn't ended. No rate was checked for a precursor of Mo, Ru or Hf, on a native oxide, or for any precursor on a layer.", "The layer is one packing in a small periodic cell, on an ideal slab, and a missing molecule repeats in every cell. A real layer has a range of gaps, and boundaries and dirt, and can spread aside to make room. A co-reactant can also change it, as by hydrolysing a silane's remaining ligands. So these numbers don't say whether a real film grows. No barrier in a layer has been checked against a measurement.", "Forty cases on layers were searched again, from another seed and with twice the effort. In r²SCAN+rVV10, 76 bound states moved by 0.06 eV on average (5% of the binding), and three were lower by 0.2 to 0.9 eV. 126 reactions' tops moved by 0.15 eV (13% of their mean distance from the gas's level): 12 were lower by 0.2 to 1.3 eV, and 14 higher by 0.2 to 1.0. So the fastest rate at 250 °C moved over a hundredfold on 17 of 75 faces. Both searches share their potentials and their rules for sites, and can miss the same path.", "Outside the rates, energies are electronic ones, extrapolated to no smearing, with no zero-point, thermal or entropy terms and no spin–orbit coupling. They hold for this slab and coverage, and the slab's size wasn't varied for this case.", "These are calculated steps on ideal slabs, and no forecast of whether or where a film grows, even where the methods agree. A rule that we built on such steps called 22 of 50 published cases of selective deposition rightly (44%), where always saying “no selectivity” gets 25."], "on_the_full_layer": {"the_layer_alone": {"room_above_the_roomiest_site_Å": 2.7, "work_function_eV": 2.59, "dipole_e_Å": 2.23}, "binding": {"value": {"quantity": "adsorption energy of the whole precursor, which is negative where it binds", "eV": {"r²SCAN+rVV10": -0.48, "optB88-vdW": -0.59, "rev-vdW-DF2": -0.38}, "agreement": "The slab's 3 methods with dispersion agree on the sign, and span 0.21 eV, or 44% of r²SCAN+rVV10's value."}, "held_by": "no bond or hydrogen bond, going by distances", "shortest_distances_Å": {"its C to an inhibitor's H": 2.78}, "height_of_its_Ru_above_the_undisturbed_layer's_highest_heavy_atom_Å": 2.6, "bader_charge_of_the_bound_molecule_e": -0.03}, "reactions": [{"sort": "scission of its Ru–CO bond", "equation": "Ru(tmm)(CO)₃ → Ru(tmm)(CO)₂* + CO*"}, {"sort": "scission of one of its C–H bonds", "equation": "Ru(tmm)(CO)₃ → C₇H₅O₃Ru* + H*, by C–H scission"}], "not_searched": ["No attack on the inhibitor was searched, since none of the usual sorts suits it and this precursor."], "rates": {"celsius": [150, 250, 350], "gas_pressure_Pa": 10, "log10_collisions_with_a_site_per_second": [4.2, 4.2, 4.1], "the_whole_molecule": {"vibrations": "estimated", "entropy_of_adsorption_J_per_mol_K_at_250_C_and_1_bar": -184, "desorption": {"log10_rate_constant_per_second": {"r²SCAN+rVV10": ["at once", "at once", "at once"], "rev-vdW-DF2": ["at once", "at once", "at once"], "optB88-vdW": [11.9, 13.0, "at once"]}}, "log10_share_of_sites_taken_if_it_did_not_react": {"r²SCAN+rVV10": [-8.9, -9.8, -10.4], "rev-vdW-DF2": [-10.2, -10.8, -11.3], "optB88-vdW": [-7.7, -8.8, -9.6], "spread": [2.5, 2.0, 1.7]}}, "reactions": [{"equation": "Ru(tmm)(CO)₃ → Ru(tmm)(CO)₂* + CO*"}, {"equation": "Ru(tmm)(CO)₃ → C₇H₅O₃Ru* + H*, by C–H scission"}]}}, "on_the_layer_with_one_molecule_missing": {"the_layer_alone": {"room_above_the_roomiest_site_Å": 4.2, "work_function_eV": 3.06, "dipole_e_Å": 1.84}, "binding": {"value": {"quantity": "adsorption energy of the whole precursor, which is negative where it binds", "eV": {"r²SCAN+rVV10": -3.98, "optB88-vdW": -3.16, "rev-vdW-DF2": -3.35}, "agreement": "The slab's 3 methods with dispersion agree on the sign, and span 0.82 eV, or 21% of r²SCAN+rVV10's value."}, "held_by": "bonding of its C to the face's Ru, bonding of its Ru to the face's Ru and bonding of its O to the face's Ru", "shortest_distances_Å": {"its C to the face's Ru": 1.98}, "height_of_its_Ru_above_the_undisturbed_layer's_highest_heavy_atom_Å": -1.8, "bader_charge_of_the_bound_molecule_e": -1.65}, "reactions": [{"sort": "scission of its Ru–CO bond", "equation": "Ru(tmm)(CO)₃ → Ru(tmm)(CO)₂* + CO*", "outcome": "DFT converged a saddle, which in the learned potential leads from the whole precursor to the products.", "values": [{"quantity": "energy of the saddle, from the layer and the gas apart", "eV": {"r²SCAN+rVV10": -3.92, "optB88-vdW": -3.14, "rev-vdW-DF2": -3.29}, "agreement": "The slab's 3 methods with dispersion agree on the sign, and span 0.78 eV, or 20% of r²SCAN+rVV10's value."}, {"quantity": "barrier, from the bound precursor to the saddle", "eV": {"r²SCAN+rVV10": 0.06, "optB88-vdW": 0.02, "rev-vdW-DF2": 0.05}, "agreement": "The slab's 3 methods with dispersion span 0.04 eV, about a value near zero."}, {"quantity": "that top less the same reaction's on the clean face, each from its own reactants apart, in its own cell and at its own best site, which needn't be the same one", "eV": {"r²SCAN+rVV10": 0.02, "optB88-vdW": 0.01, "rev-vdW-DF2": 0.04}, "agreement": "The slab's 3 methods with dispersion agree on the sign, and span 0.03 eV."}, {"quantity": "reaction energy with all the products on the surface, from the layer and the gas apart", "eV": {"r²SCAN+rVV10": -4.2, "optB88-vdW": -3.48, "rev-vdW-DF2": -3.6}, "agreement": "The slab's 3 methods with dispersion agree on the sign, and span 0.72 eV, or 17% of r²SCAN+rVV10's value."}], "states": [{"state": "the reaction's top", "energy_eV": -3.92, "lengths_Å": {"Ru153–C168": 2.24, "Ru153–Ru82": 2.88, "C168–Ru82": 1.93}, "height_of_its_Ru_above_the_undisturbed_layer's_highest_heavy_atom_Å": -1.9, "bonded_neighbours_Å": {"Ru82": "C168 1.93, 10 Ru at 2.67 to 2.88", "Ru153": "C164 1.86, C155 2.16, C166 2.17, C154 2.22, C156 2.24, C168 2.24, Ru77 2.62, Ru78 2.75, Ru82 2.88", "C168": "O169 1.21, Ru82 1.93, Ru153 2.24, Ru81 2.47"}, "bader_charges_e": {"Ru82": 0.08, "Ru153": 0.66, "C168": 0.61}, "work_function_eV": 3.27, "dipole_e_Å": 1.61}, {"state": "the products on the surface", "energy_eV": -4.2, "lengths_Å": {"Ru153–C168": 3.21, "Ru153–Ru82": 2.88, "C168–Ru82": 2.02}, "height_of_its_Ru_above_the_undisturbed_layer's_highest_heavy_atom_Å": -1.9, "bonded_neighbours_Å": {"Ru82": "C168 2.02, 10 Ru at 2.67 to 2.88", "Ru153": "C164 1.85, C166 1.99, C155 2.14, C154 2.20, C156 2.29, Ru77 2.61, Ru78 2.71, Ru82 2.88", "C168": "O169 1.21, Ru82 2.02, Ru86 2.09, Ru81 2.15"}, "bader_charges_e": {"Ru82": 0.07, "Ru153": 0.63, "C168": 0.56}, "work_function_eV": 3.37, "dipole_e_Å": 1.54}], "notes_on_the_results": {"doubts": ["Its own way in had a hump, which isn't counted, since in the learned potential another pose gets to the face more easily. No path between the two was searched."]}}, {"sort": "scission of one of its C–H bonds", "equation": "Ru(tmm)(CO)₃ → C₇H₅O₃Ru* + H*, by C–H scission, where the product has changes beyond this equation (1 CO parted from the Ru)", "outcome": "DFT converged a saddle, which in the learned potential leads from the whole precursor to the products. On the way in between the inhibitors, the potential found no hump that lay above both its own top of the reaction and a level 1.1 eV under the gas.", "doubts": ["Some of these results are doubtful; see the notes after them."], "values": [{"quantity": "energy of the saddle, from the layer and the gas apart", "eV": {"r²SCAN+rVV10": -3.83, "optB88-vdW": -3.08, "rev-vdW-DF2": -3.22}, "agreement": "The slab's 3 methods with dispersion agree on the sign, and span 0.75 eV, or 20% of r²SCAN+rVV10's value."}, {"quantity": "barrier, from the bound precursor to the saddle", "eV": {"r²SCAN+rVV10": 0.15, "optB88-vdW": 0.08, "rev-vdW-DF2": 0.13}, "agreement": "The slab's 3 methods with dispersion span 0.07 eV, or 47% of r²SCAN+rVV10's value."}, {"quantity": "that top less the same reaction's on the clean face, each from its own reactants apart, in its own cell and at its own best site, which needn't be the same one", "eV": {"r²SCAN+rVV10": 0.08, "optB88-vdW": -0.19, "rev-vdW-DF2": 0.06}, "agreement": "The slab's 3 methods with dispersion disagree on the sign, and span 0.27 eV, about a value near zero."}, {"quantity": "reaction energy with all the products on the surface, from the layer and the gas apart", "eV": {"r²SCAN+rVV10": -4.61, "optB88-vdW": -3.81, "rev-vdW-DF2": -3.95}, "agreement": "The slab's 3 methods with dispersion agree on the sign, and span 0.80 eV, or 17% of r²SCAN+rVV10's value."}], "states": [{"state": "the reaction's top", "energy_eV": -3.83, "lengths_Å": {"C154–H158": 1.59, "H158–Ru99": 3.34, "C154–Ru99": 2.31}, "height_of_its_Ru_above_the_undisturbed_layer's_highest_heavy_atom_Å": -1.9, "bonded_neighbours_Å": {"Ru99": "H159 1.89, C154 2.31, 9 Ru at 2.56 to 2.73", "C154": "H159 1.17, C155 1.48, Ru78 2.09, Ru79 2.10, Ru99 2.31", "H158": "Ru79 1.64"}, "bader_charges_e": {"Ru99": 0.09, "C154": -0.36, "H158": -0.05}, "work_function_eV": 3.37, "dipole_e_Å": 1.53}, {"state": "the products on the surface", "energy_eV": -4.61, "lengths_Å": {"C154–H158": 2.72, "H158–Ru99": 4.26, "C154–Ru99": 2.24}, "height_of_its_Ru_above_the_undisturbed_layer's_highest_heavy_atom_Å": -1.8, "bonded_neighbours_Å": {"Ru99": "H159 1.83, C154 2.24, 9 Ru at 2.56 to 2.74", "C154": "H159 1.19, C155 1.47, Ru79 2.07, Ru78 2.10, Ru99 2.24", "H158": "Ru79 1.83, Ru84 1.86, Ru83 1.96"}, "bader_charges_e": {"Ru99": 0.11, "C154": -0.42, "H158": -0.28}, "work_function_eV": 3.42, "dipole_e_Å": 1.49}], "notes_on_the_results": {"doubts": ["Bonds that the equation doesn't show have changed in the reaction's top (Ru153–C168 parted), and its energy includes that.", "Bonds that the equation doesn't show have changed in the products on the surface (Ru153–C168 parted), and its energy includes that."]}}, {"sort": "the reaction of a pose as DFT relaxed it", "equation": "Ru(tmm)(CO)₃ → its products* (Ru–C parted)", "outcome": "A pose that the learned potential had reached from the gas, with springs keeping the precursor whole, reacted as DFT relaxed it. No barrier before that pose was searched for.", "values": [{"quantity": "reaction energy with all the products on the surface, from the layer and the gas apart", "eV": {"r²SCAN+rVV10": -4.19, "optB88-vdW": -3.47, "rev-vdW-DF2": -3.55}, "agreement": "The slab's 3 methods with dispersion agree on the sign, and span 0.72 eV, or 17% of r²SCAN+rVV10's value."}], "states": [{"state": "the products on the surface", "energy_eV": -4.19, "height_of_its_Ru_above_the_undisturbed_layer's_highest_heavy_atom_Å": -1.8, "bonded_neighbours_Å": {"Ru153": "C164 1.85, C166 2.02, C155 2.15, C156 2.19, C157 2.27, Ru77 2.63, Ru78 2.75, Ru82 2.84"}, "bader_charges_e": {"Ru153": 0.66}, "work_function_eV": 3.34, "dipole_e_Å": 1.56}], "positions_Å": {"the products on the surface": "Ru77 2.76 12.46 12.36; Ru78 -0.08 12.42 12.39; Ru79 -2.67 12.50 12.29; Ru82 1.37 14.80 12.55; Ru97 4.06 10.08 12.33; Ru99 -1.34 10.13 12.29; Ru153 1.46 12.85 14.62; C154 -1.29 11.77 14.05; C155 -0.51 12.21 15.24; C156 0.45 11.35 15.86; C157 -0.44 13.57 15.63; H158 -2.32 12.24 14.17; H159 -1.47 10.65 14.20; H160 0.69 11.51 16.90; H161 0.50 10.32 15.53; H162 -0.20 13.82 16.66; H163 -1.00 14.31 15.07; C164 2.48 13.35 16.08; O165 3.11 13.63 17.01; C166 2.83 11.47 14.08; O167 3.49 10.55 14.53; C168 1.69 15.48 14.25; O169 1.91 16.08 15.24"}}], "not_searched": ["No attack on the inhibitor was searched, since none of the usual sorts suits it and this precursor."], "note_on_the_rates": "The bound precursor hardly leaves at these temperatures, so its metal is taken up however slowly it then reacts.", "rates": {"celsius": [150, 250, 350], "gas_pressure_Pa": 10, "log10_collisions_with_a_site_per_second": [4.2, 4.2, 4.1], "the_whole_molecule": {"vibrations": "estimated", "entropy_of_adsorption_J_per_mol_K_at_250_C_and_1_bar": -222, "desorption": {"log10_prefactor_per_second_at_250_C": 19.5, "arrhenius_activation_energy_eV_at_250_C": {"r²SCAN+rVV10": 3.96, "rev-vdW-DF2": 3.33, "optB88-vdW": 3.14}, "log10_rate_constant_per_second": {"r²SCAN+rVV10": [-27.7, -18.6, -12.5], "rev-vdW-DF2": [-20.1, -12.5, -7.4], "optB88-vdW": [-17.9, -10.7, -5.9], "spread": [9.8, 7.9, 6.6]}}, "log10_share_of_sites_taken_if_it_did_not_react": {"r²SCAN+rVV10": [0.0, 0.0, 0.0], "rev-vdW-DF2": [0.0, 0.0, 0.0], "optB88-vdW": [0.0, 0.0, 0.0], "spread": [0.0, 0.0, 0.0]}}, "reactions": [{"equation": "Ru(tmm)(CO)₃ → Ru(tmm)(CO)₂* + CO*", "note": "By r²SCAN+rVV10 at 150 °C its product mostly falls back, so its rate rests on the assumed further step, and would be higher if that is quicker, as when its parts move apart on the metal or one of them desorbs.", "vibrations": "estimated", "over_its_transition_state_from_the_bound_molecule": {"log10_prefactor_per_second_at_250_C": 12.9, "log10_rate_constant_per_second": {"r²SCAN+rVV10": [12.3, 12.4, 12.5], "rev-vdW-DF2": [12.4, 12.5, 12.6], "optB88-vdW": [12.8, 12.8, 12.8], "spread": [0.5, 0.4, 0.3]}}, "log10_rate_per_site_per_second_if_it_were_the_only_reaction": {"r²SCAN+rVV10": [3.1, 2.6, 2.2], "rev-vdW-DF2": [3.5, 2.9, 2.5], "optB88-vdW": [4.0, 3.5, 3.0], "spread": [0.9, 0.9, 0.8]}}, {"equation": "Ru(tmm)(CO)₃ → C₇H₅O₃Ru* + H*, by C–H scission, where the product has changes beyond this equation (1 CO parted from the Ru)", "vibrations": "estimated", "over_its_transition_state_from_the_bound_molecule": {"log10_rate_constant_per_second": {"r²SCAN+rVV10": ["at once", "at once", "at once"], "rev-vdW-DF2": ["at once", "at once", "at once"], "optB88-vdW": ["at once", "at once", "at once"]}}, "log10_rate_per_site_per_second_if_it_were_the_only_reaction": {"r²SCAN+rVV10": [4.2, 4.2, 4.1], "rev-vdW-DF2": [4.2, 4.2, 4.1], "optB88-vdW": [4.2, 4.2, 4.1], "spread": [0.0, 0.0, 0.0]}}, {"equation": "Ru(tmm)(CO)₃ → its products* (Ru–C parted)", "note": "No barrier was found on the path to its product, so its rate is an upper limit.", "vibrations": "estimated", "log10_chance_that_a_colliding_molecule_reacts_before_it_leaves": {"r²SCAN+rVV10": [0.0, 0.0, 0.0], "rev-vdW-DF2": [0.0, 0.0, 0.0], "optB88-vdW": [0.0, 0.0, 0.0], "spread": [0.0, 0.0, 0.0]}, "log10_rate_per_site_per_second_if_it_were_the_only_reaction": {"r²SCAN+rVV10": [4.2, 4.2, 4.1], "rev-vdW-DF2": [4.2, 4.2, 4.1], "optB88-vdW": [4.2, 4.2, 4.1], "spread": [0.0, 0.0, 0.0]}}]}}, "run_times": ["annealing of the layer with the learned potential PET-MAD and D3(BJ), 2 runs (152 to 178 atoms): 323 to 371 s each on 16 vCPUs (Intel Xeon).", "search for the precursor's poses on the layer with the learned potential PET-MAD and D3(BJ), 2 runs (169 to 195 atoms): 929 to 2,141 s each on 16 vCPUs (AMD EPYC).", "search for the precursor's reaction in the layer with the learned potential PET-MAD and D3(BJ), 4 runs (169 to 195 atoms): 2,175 to 3,094 s each on 16 vCPUs (AMD EPYC, Intel Xeon).", "r²SCAN+rVV10 relaxation of a molecule in the DFT code, with the learned potential PET-MAD choosing the steps (17 atoms): 42 s on 8 vCPUs (AMD EPYC).", "r²SCAN+rVV10 single point of a molecule in the DFT code, with a search for lower electronic states (17 atoms): 45 s on 8 vCPUs (AMD EPYC).", "r²SCAN+rVV10 relaxation, with the learned potential PET-MAD choosing the steps, 19 runs (152 to 195 atoms): 134 to 1,365 s each on 16 vCPUs (AMD EPYC, Intel Xeon).", "anneals by molecular dynamics, and relaxations with a learned potential, and not DFT, 8 runs (169 to 195 atoms): 158 to 211 s each on one shared H100.", "r²SCAN+rVV10 single point, with a search for lower electronic states, 14 runs (152 to 195 atoms): 1,804 to 12,249 s each on 16 vCPUs (AMD EPYC, Intel Xeon).", "r²SCAN+rVV10 search for a saddle in the DFT code, with the learned potential PET-MAD choosing the steps, 5 runs (169 to 195 atoms): 491 to 4,160 s each on 16 vCPUs (AMD EPYC, Intel Xeon).", "rev-vdW-DF2 single point, with a search for lower electronic states, 14 runs (152 to 195 atoms): 812 to 2,572 s each on 16 vCPUs (AMD EPYC, Intel Xeon).", "optB88-vdW single point, with a search for lower electronic states, 14 runs (152 to 195 atoms): 833 to 3,953 s each on 16 vCPUs (AMD EPYC, Intel Xeon).", "rev-vdW-DF2 single point of a molecule in the DFT code, with a search for lower electronic states (17 atoms): 36 s on 8 vCPUs (AMD EPYC).", "optB88-vdW single point of a molecule in the DFT code, with a search for lower electronic states (17 atoms): 38 s on 8 vCPUs (AMD EPYC).", "search for the precursor's way in between the inhibitors with the learned potential PET-MAD and D3(BJ) (195 atoms): 1,663 s on 16 vCPUs (AMD EPYC).", "r²SCAN+rVV10 held relaxation, with the learned potential PET-MAD choosing the steps (195 atoms): 1,403 s on 16 vCPUs (Intel Xeon)."]}